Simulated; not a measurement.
{"formula": "CaGaO(BO3)", "space_group": "Ccc2", "property": "point defect", "of": {"defect": "Li on Ca's site"}, "method": {"name": "DD-RSH-CAM supercell at one k-point, with the atoms held where r²SCAN left them after a search in PBEsol, and corrected for its size", "program": "VASP 6.6.1, with our DFT code for the band gap and the permittivities, and pydefect 0.10.1 for the correction", "known_error": "Four deep acceptors' levels were 0.4 to 1.2 eV deeper than measured."}, "notes": ["Charges from +3 to −1 were calculated, in a supercell of 84 atoms whose images lie 10.2 Å apart. There, at one mean-value k-point, away from Γ, VASP relaxed 19 defect structures with PBEsol, and then, with r²SCAN, the best at each charge that the defect held. A relaxation stops, often at its first step in the second functional, once it is predicted to gain under 4 meV more in the first or 8 meV in the second, and that gain is counted. One that runs out of steps may have up to 50 meV left. The size correction (after Kumagai and Oba) uses a static permittivity of 5.7 to 8.0 by axis.", "VASP then ran DD-RSH-CAM on four of the defect's structures and on the perfect cell, with the atoms held. Those are the states that were stable in r²SCAN or might become so, and the hybrid hasn't tested any other charge. The valence-band top is the perfect cell's highest level, moved by r²SCAN's step from its k-point to the true top, and the gap of 8.3 eV is DD-RSH-CAM's by our DFT code. DD-RSH-CAM's share of exact exchange falls from 100% at short range to 37% at long range, which is the inverse of the crystal's electronic permittivity, and is half way between at 0.3 Å.", "This Li has no valence electron left to give once the defect's charge is −1, so at +1 the further holes are on the host's atoms. Only the nearest neighbours are listed, so longer bonds may be left out.", "The remaining notes are on the crystal's structure and ground state.", "The gap in r²SCAN is typically 20 to 30% too narrow, by our tests."], "caution": "Some of these results are doubtful; see the notes after them.", "values": {"host_band_gap_eV": 8.35, "stable_charges": [1, 0, -1], "transition_levels": [{"charges": "+1/0", "above_valence_band_eV": 2.62, "below_conduction_band_eV": 5.73}, {"charges": "0/-1", "above_valence_band_eV": 3.07, "below_conduction_band_eV": 5.28}]}, "structure": {"cell": {"a": 8.302, "b": 15.485, "c": 5.846}, "sites": [["Ca", "8d", 0.1421, 0.0909, 0], ["Ga", "8d", 0.0178, 0.2941, 0.2731], ["B", "8d", 0.24, 0.3917, 0.5401], ["O", "8d", 0.0368, 0.2288, 0.0182], ["O", "8d", 0.129, 0.0569, 0.5735], ["O", "8d", 0.1528, 0.3701, 0.7333], ["O", "8d", 0.1971, 0.3641, 0.3229]], "relaxed_in": "r²SCAN", "starting_structure": "a measured one from the Crystallography Open Database"}, "ground_state": {"method": "r²SCAN", "program": "our DFT code", "energy_above_hull_meV_per_atom": 10, "magnetic_order": "none"}, "notes_on_the_results": {"notes": ["As the Fermi level rises through the gap, the defect's charge goes from +1 to 0, then −1. (+1/0) lies 2.62 eV above the valence-band top and 5.73 eV below the conduction-band bottom. (0/−1) lies 3.07 eV above the valence-band top and 5.28 eV below the conduction-band bottom.", "Counting from the valence-band top, the study from r²SCAN's energies, in HSE06's gap of 5.9 eV, has (+1/0) unsettled at 0.13 eV; (0/−1) at 2.01 eV. That puts (0/−1) 3.84 eV below HSE06's conduction-band bottom. That study's energy at a charge of 0 isn't plain r²SCAN's, whose self-interaction tends to spread a carrier. The trapped hole's energy is taken from its orbital, as calculated in the same structure without that carrier.", "At a charge of −1, it has 4 O at 2.08 to 2.34 Å, where Ca had 6 O at 2.31 to 2.55 Å (of which 2 O are now 2.66 to 3.46 Å away), and lies 0.4 Å off the site. At a charge of 0, with one unpaired electron and 84% of the atoms' spin on one O, it has 4 O at 2.07 to 2.28 Å, where Ca had 6 O at 2.31 to 2.55 Å (of which 2 O are now 2.88 to 3.31 Å away), and lies 0.5 Å off the site. At a charge of +1, it has 4 O at 2.08 to 2.28 Å, where Ca had 6 O at 2.31 to 2.55 Å (of which 2 O are now 2.64 to 3.16 Å away), and lies 0.5 Å off the site, and one O atom has moved 1.5 Å off its site, and two O have formed a bond of 1.49 Å.", "At a charge of +1, DD-RSH-CAM leaves a force of 2.1 eV/Å, net of any in the perfect cell, on an atom, so that state might gain up to some tenths of an eV by relaxing. With self-interaction taken out, the study in r²SCAN traps a hole 2.01 eV from the valence-band top, at a charge of 0. Methods can differ by half an eV or more on such a carrier, even on one structure.", "In the study in r²SCAN, the last hole at a charge of +1 is bound hardly more deeply, if at all, than one that traps itself in the perfect crystal, which gains 1.03 eV with its self-interaction avoided. So it may belong or pass to the host, and that charge may not be stable. In our tests on nine oxides of Zn, Cd or main-group metals, DD-RSH-CAM's gap was always wider than the measured one, by 0.7 eV on average. So this gap may be too wide, and levels may lie nearer one edge or both than is given."]}, "run_times": {"this_property": ["Our DFT code, r²SCAN DFPT permittivity and Born charges with their ground state (28 atoms, 24 k-points, further k-points of its own for the field's response): 76 s on 4 vCPUs (Intel Xeon 6975P-C).", "Our DFT code, RPA@r²SCAN dielectric matrix at one q-point with its ground state (28 atoms, 2 k-points, 1,568 empty bands, 150 eV screening cutoff): 47 s on 16 vCPUs (AMD EPYC).", "Our DFT code, DD-RSH-CAM single point (28 atoms, 24 k-points): 2.1 min on 16 vCPUs (AMD EPYC).", "Our DFT code, DD-RSH-CAM's screened stand-in single point with band energies (28 atoms, 24 k-points, bands at 1 k-point): 2.5 min on 16 vCPUs (AMD EPYC).", "Our DFT code, r²SCAN single point (28 atoms, 24 k-points): 9 s on 4 vCPUs (Intel Xeon 6975P-C).", "Our DFT code, HSE06 single point with band energies (28 atoms, 24 k-points, bands at 1 k-point): 1.7 min on 16 vCPUs (AMD EPYC).", "Our DFT code, r²SCAN single point with band energies (28 atoms, 48 k-points, bands at 4 k-points): 30 s on 4 vCPUs (AMD EPYC).", "Our DFT code, r²SCAN DFPT Γ-point phonons, permittivity and Born charges with their ground state (28 atoms, 24 k-points, further k-points of its own for the field's response): 82 s on 16 vCPUs (AMD EPYC).", "pydefect, finite-size charge corrections, 31 runs: 2 to 5 s each on 4 vCPUs, summing to 86 s.", "Its runs, timed or not, include those on the perfect crystal, and the semilocal search for the defect's structures."]}}